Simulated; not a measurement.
{"formula": "TiPd3Cu", "space_group": "Cmcm", "property": "relaxed structure and formation energy", "method": {"name": "r²SCAN", "program": "dft", "known_error": "On alloys and other crystals with few anions or none in our tests, it missed measured formation enthalpies by 0.05 eV per atom and volumes by 1.5% on average. Its competing phases and elements may have used any of our builds. Put on one zero, their energies agreed within 0.13 meV per atom in nine of ten, but about one magnetic run in fifty ended in another state."}, "notes": ["A learned potential took the relaxation's first steps, and DFT finished it. No distortion of lower symmetry was looked for, except any that an order of spins or orbitals brings, so the crystal may be unstable against one.", "The hull is built from a list of measured and predicted phases of these elements, in the same method. Most of those were relaxed by a learned potential and then loosely by DFT, which in a few left the potential's cell as it was.", "In our tests the cohesive energies of 22 transition metals missed by 0.4 eV per atom on average, and a compound carries its elements' errors in proportion.", "The states at the Fermi level are averaged over about 0.1 eV.", "A label such as Pd1 counts that element's sites, in the structure's order.", "The formation energy is relative to ω-Ti (lower in r²SCAN than its usual form), fcc Pd (ferromagnetic in r²SCAN, unlike the real metal; the moments lower that metal by about 10 meV per Pd atom) and fcc Cu.", "Our list of phases has no other structure of this formula, so none was compared."], "values": {"formation_energy_eV_per_atom": -0.496, "energy_above_hull_meV_per_atom": 31, "cohesive_energy_eV_per_atom": 4.67, "band_gap_eV": 0.0, "states_at_fermi_level_per_eV_per_atom": 0.4, "unenhanced_sommerfeld_coefficient_mJ_per_K2_per_mol_of_atoms": 0.94, "density_g_per_cm3": 10.04, "volume_Å3_per_atom": 14.24, "magnetic_order": "none", "dimensions_of_bonding": 3, "is_polar": false, "nearest_neighbours_Å": {"Ti–Pd": 2.59, "Pd–Cu": 2.62}, "neighbours": {"Ti": "8 Pd at 2.59 to 2.70 Å and 4 Cu at 2.77 Å [cuboctahedron]", "Pd1": "2 Cu at 2.63 Å, 2 Ti at 2.65 Å and 8 Pd (4 at 2.77, 2 at 2.82 and 2 at 2.87 Å) [cuboctahedron]", "Pd2": "4 Cu (2 at 2.68 and 2 at 2.71 Å), 4 Ti (2 at 2.69 and 2 at 2.70 Å) and 4 Pd at 2.77 Å [cuboctahedron]", "Pd3": "2 Ti at 2.59 Å, 2 Cu at 2.62 Å and 8 Pd (4 at 2.77, 2 at 2.87 and 2 at 2.89 Å) [cuboctahedron]", "Cu": "8 Pd at 2.62 to 2.71 Å and 4 Ti at 2.77 Å [cuboctahedron]"}, "shortest_distances_of_other_pairs_Å": {"Ti–Ti": 3.89, "Cu–Cu": 3.89}, "lowest_mixture_of_other_formulas": [{"formula": "TiPd3", "space_group": "P6_3/mmc", "share_of_atoms": 0.8, "formation_energy_eV_per_atom": -0.658, "structure_is_from": "the Materials Project"}, {"formula": "Cu", "share_of_atoms": 0.2}], "energy_above_that_mixture_meV_per_atom": 31}, "structure": {"cell": {"a": 3.95, "b": 18.532, "c": 3.891}, "sites": [["Ti", "4c", 0, 0.1502, 0.25], ["Pd", "4c", 0, 0.5551, 0.25], ["Pd", "4c", 0, 0.7499, 0.25], ["Pd", "4c", 0, 0.9424, 0.25], ["Cu", "4c", 0, 0.3497, 0.25]], "relaxed_in": "r²SCAN", "before_relaxation": {"source": "a calculated one from the Alexandria database", "space_group": "Cmcm", "cell": {"a": 3.992, "b": 18.729, "c": 3.932}, "sites": [["Ti", "4c", 0, 0.1501, 0.25], ["Pd", "4c", 0, 0.555, 0.25], ["Pd", "4c", 0, 0.7498, 0.25], ["Pd", "4c", 0, 0.9424, 0.25], ["Cu", "4c", 0, 0.3496, 0.25]]}}, "notes_on_the_results": {"notes": ["No lower state came from starting with parallel or opposed spins."]}, "run_times": {"relaxation_and_ground_state": ["The learned potential PET-MAD, first guess at the structure, which DFT may not use (10 atoms): 14 s on 4 vCPUs (AMD EPYC).", "r²SCAN single point, 8 runs (10 atoms): from 18 s (270 k-points, light settings) to 35 s (270 k-points, spin-polarised, light settings) on 4 vCPUs, summing to 3.3 min.", "r²SCAN single point, 4 runs (20 atoms, 120 k-points, spin-polarised, light settings): 17 to 40 s each on 16 vCPUs, summing to 1.8 min.", "r²SCAN relaxation, 2 runs (10 atoms): 10 s (256 k-points, 5 steps) and 18 s (640 k-points, 4 steps) on 16 vCPUs (Intel Xeon).", "r²SCAN single point with band energies (10 atoms, 360 k-points, bands at 270 k-points): 14 s on 16 vCPUs (AMD EPYC).", "Together these used 54 vCPU-minutes."]}}